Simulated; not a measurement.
{"material": "I4/mmm TiAl₃(112) on R3m NiS(11-20)", "family": "joints between two conductors", "design": {"substrate": "NiS", "film": "TiAl3", "fit": 1}, "method": "One abrupt interface between two stoichiometric slabs in vacuum, at 0 K, with the film strained to the substrate. Indices are on the axes of each space group's standard setting. Each crystal was relaxed beforehand in r²SCAN+rVV10 in VASP. The learned potential PET-MAD ranked its faces and endings, and with D3 chose the arrangement, and but for magnetic metals and some other magnets set the film's thinning and inner displacements and each slab's far face, which DFT holds as they are. r²SCAN+rVV10 in our DFT code (PAW, 480 eV, dipole correction) relaxed up to 6 Å on each side of the interface, and the same atoms of each slab alone, for up to three pairs of endings. The values are those of the pair with the highest work of separation less the cost of its two cuts, which is the potential's less what the bare slabs gain in DFT.", "check_against_measurements": {"summary": "The works were compared with published values for 30 pairs. The 6 pairs of solid elements, whose values rest on estimated surface energies, were 0.27 J/m² off (root mean square), but the 24 of a metal on a carbide, nitride or boride, mostly measured as liquid drops and then raised by 28% (the median by which the solid metals' calculated surface energies exceed their liquids' measured surface tensions), were 1.3 J/m² too high on average, and their differences hardly beat predicting none (1.15 against 1.26 J/m²). The work functions of 41 faces, nearly all of elements, were 0.31 eV off, and 0.11 eV too low on average. Works between other compounds, and the distance, are unchecked. About a fifth of the library was added after this comparison: most of its magnets, ordered alloys and semimetals, every crystal of over 24 atoms, and those with Pr, Nd or a noble gas.", "properties": {"work of separation": {"bar": "missed, with an error in a change of 1.18 J/m², against a bar of 0.45 and 1.44 for predicting no change", "least_change_taken_as_resolved": "1.45 J/m²"}, "contact potential": {"bar": "missed, with an error in a change of 0.41 eV, against a bar of 0.30 and 0.82 for predicting no change", "least_change_taken_as_resolved": "0.45 eV"}}}, "warnings": ["Nothing tests how far the two crystals would react in time, or whether this interface could be grown. Other faces, endings or oxygen contents can give very different values."], "caution": "Some of these results are doubtful; see the notes after them.", "substrate": {"formula": "NiS", "space_group": "R3m", "lattice_lengths_A": [9.471, 9.471, 3.118], "face": "(11-20)", "cells_in_the_ending": 1, "outer_planes_before_relaxing": "Ni, S at 0.3 Å, S at 1.9 Å, Ni at 2.2 Å", "on_the_relaxed_bare_face": "each element's outermost atom lies at a depth of 0.0 Å for S and 0.9 Å for Ni", "bare_work_function_eV": 5.67}, "film": {"formula": "TiAl3", "space_group": "I4/mmm", "lattice_lengths_A": [3.816, 3.816, 8.548], "face": "(112)", "cells_in_the_ending": 1, "outer_planes_before_relaxing": "TiAl₃, TiAl₃ at 2.3 Å", "on_the_relaxed_bare_face": "each element's outermost atom lies at a depth of 0.0 Å for Al and 0.2 Å for Ti", "note": "The lattice lengths are the unstrained crystal's, and the bare levels the strained film's.", "bare_work_function_eV": 4.17}, "fit": "3 cells of TiAl₃(112) on 5 of NiS(11-20), with [3-1-1] along [1-105], in 85.2 Å² and 162 atoms; the film is strained by +2.8% and +1.3% in the plane and −0.4% along its normal", "values": {"work_of_separation_J_per_m2": 2.63, "shortest_distance_across_A": 2.25, "contact_potential_eV": -1.5}, "standard_errors": {}, "definitions": {"work_of_separation_J_per_m2": "The energy to part the interface into two relaxed slabs, with the film still strained.", "shortest_distance_across_A": "The shortest distance between an atom of the substrate and one of the film.", "contact_potential_eV": "The film's work function less the substrate's, on the bare faces that join."}, "search": ["the learned potential PET-MAD, with D3's dispersion, relaxed 48 placings of 3 pairs of endings, and has a work of separation of 2.68 J/m² for this one", "NiS ends, before relaxing and in one cell of its face, in Ni, S at 0.3 Å, S at 1.9 Å, Ni at 2.2 Å", "TiAl₃ ends, before relaxing and in one cell of its face, in TiAl₃, TiAl₃ at 2.3 Å"], "other_endings": ["in the same DFT with NiS ending in NiS, Ni at 1.2 Å, S at 1.6 Å, which ranks 0.37 J/m² behind: contact potential −1.20 eV and work of separation 2.30 J/m², with a bare work function of 5.37 eV for NiS and Ti–S nearest across (its joined cell's furthest atom, of Ni, moved 1.18 Å)", "in the same DFT with NiS ending in S, Ni at 0.3 Å, NiS at 1.6 Å, Ni at 2.8 Å, which ranks 0.55 J/m² behind: contact potential −1.33 eV and work of separation 2.17 J/m², with a bare work function of 5.50 eV for NiS and Ti–S nearest across (its joined cell's furthest atom, of Ni, moved 0.95 Å)"], "bonding": "shortest distance across 2.25 Å (Ti–S, the film's atom first); contacts within 1.17 times their covalent radii and 0.7 Å of both atoms' shortest: Ti–S 4.7 per nm² at 2.25–2.36 Å, Al–Ni 15.3 per nm² at 2.28–2.64 Å, Al–S 4.7 per nm² at 2.37–2.53 Å, Ti–Ni 4.7 per nm² at 2.73–2.90 Å", "structure": {"cell_A": [[-5.196, -5.468, 0.0], [10.392, -5.468, 0.0], [0.0, 0.0, 40.32]], "symbols": "Ni S Ni S S Ni Ni S Ni S S Ni Ni S Ni S S Ni Ni S Ni S S Ni Ni S Ni S S Ni Ni S Ni S S Ni Ni S Ni S S Ni Ni S Ni S S Ni Ni S Ni S S Ni Ni S Ni S S Ni Ni S Ni S S Ni Ni S Ni S S Ni Ni S Ni S S Ni Ni S Ni S S Ni Ni S Ni S S Ni Ti Al Al Al Ti Al Al Al Ti Al Al Al Ti Al Al Al Ti Al Al Al Ti Al Al Al Ti Al Al Al Ti Al Al Al Ti Al Al Al Ti Al Al Al Ti Al Al Al Ti Al Al Al Ti Al Al Al Ti Al Al Al Ti Al Al Al Ti Al Al Al Ti Al Al Al Ti Al Al Al", "substrate_atoms": 90, "positions_from_the_learned_potential_A": [[8.85, -6.0, 7.8], [1.1, -4.56, 7.04], [-0.38, -3.7, 8.43], [7.27, -7.12, 8.75], [-0.51, -4.52, 10.44], [-0.03, -0.72, 10.78], [-2.08, -4.03, 12.01], [-1.63, -1.84, 12.01], [-0.0, -0.72, 13.25], [-0.59, -4.55, 13.6], [7.72, -7.28, 15.18], [-1.07, -3.42, 15.49], [-0.99, -1.28, 16.79], [0.41, -4.58, 16.69], [-1.04, -3.44, 17.95], [7.87, -7.27, 18.41], [-0.82, -4.65, 19.73], [0.9, -0.86, 20.3], [-3.62, -6.0, 7.8], [4.21, -4.56, 7.04], [2.73, -3.7, 8.43], [-0.0, -1.65, 8.75], [2.6, -4.52, 10.44], [-2.11, -6.19, 10.78], [1.04, -4.03, 12.01], [1.49, -1.84, 12.01], [-2.08, -6.19, 13.25], [2.52, -4.55, 13.6], [0.44, -1.8, 15.17], [2.06, -3.44, 15.47], [2.12, -1.28, 16.74], [3.54, -4.59, 16.73], [2.02, -3.47, 17.92], [0.59, -1.82, 18.39], [2.25, -4.33, 19.98], [-1.68, -6.51, 20.27], [5.74, -6.0, 7.8], [-2.02, -4.56, 7.04], [-3.5, -3.7, 8.43], [4.16, -7.12, 8.75], [-3.63, -4.52, 10.44], [7.24, -6.19, 10.78], [5.19, -9.5, 12.01], [5.64, -7.31, 12.01], [7.27, -6.19, 13.25], [-3.71, -4.55, 13.6], [4.61, -7.28, 15.18], [6.21, -8.89, 15.55], [6.27, -6.73, 16.81], [-2.73, -4.55, 16.81], [6.17, -8.84, 18.06], [4.54, -7.27, 18.4], [6.34, -9.6, 20.13], [8.57, -6.39, 20.26], [-0.5, -6.0, 7.8], [7.33, -4.56, 7.04], [5.85, -3.7, 8.43], [3.12, -1.65, 8.75], [5.72, -4.52, 10.44], [1.01, -6.19, 10.78], [4.15, -4.03, 12.01], [-0.59, -7.31, 12.01], [1.04, -6.19, 13.25], [5.64, -4.55, 13.6], [-1.63, -7.29, 15.14], [5.19, -3.46, 15.49], [-0.03, -6.79, 16.72], [6.68, -4.58, 16.74], [5.18, -3.51, 17.98], [3.62, -1.96, 18.33], [5.42, -4.77, 19.89], [0.92, -6.05, 20.12], [2.62, -6.0, 7.8], [5.25, -10.03, 7.04], [3.77, -9.17, 8.43], [1.04, -7.12, 8.75], [3.64, -9.99, 10.44], [4.12, -6.19, 10.78], [7.27, -4.03, 12.01], [2.52, -7.31, 12.01], [4.15, -6.19, 13.25], [3.56, -10.02, 13.6], [1.49, -7.3, 15.15], [3.13, -8.92, 15.51], [3.1, -6.76, 16.74], [4.58, -10.02, 16.85], [3.04, -8.89, 18.0], [1.44, -7.26, 18.35], [3.16, -9.69, 20.09], [3.68, -6.06, 20.11], [6.97, -6.97, 33.17], [-3.16, -4.24, 33.28], [-0.75, -2.83, 33.23], [9.64, -5.65, 33.23], [5.54, -9.71, 31.04], [5.51, -6.97, 30.94], [8.13, -5.61, 30.98], [-2.27, -2.86, 30.98], [-1.15, -1.5, 28.71], [-1.15, -4.24, 28.71], [6.64, -8.34, 28.71], [6.64, -5.6, 28.71], [-2.63, -4.24, 26.44], [7.76, -6.97, 26.44], [5.16, -5.61, 26.44], [5.16, -8.33, 26.44], [6.25, -6.98, 24.13], [6.25, -9.7, 24.19], [-1.55, -2.92, 24.18], [8.83, -5.64, 24.17], [-0.33, -4.35, 21.94], [-0.49, -1.61, 22.02], [7.14, -5.57, 21.9], [7.47, -8.25, 21.75], [1.77, -6.97, 33.17], [7.23, -4.24, 33.28], [4.45, -8.3, 33.23], [4.45, -5.65, 33.23], [5.54, -4.24, 31.04], [0.31, -6.97, 30.94], [2.93, -5.61, 30.98], [2.93, -8.33, 30.98], [4.04, -6.97, 28.71], [4.04, -9.7, 28.71], [1.45, -8.34, 28.71], [1.44, -5.6, 28.71], [7.76, -4.24, 26.44], [2.56, -6.97, 26.44], [-0.04, -5.61, 26.44], [5.16, -2.86, 26.44], [1.09, -6.98, 24.23], [6.29, -4.24, 24.2], [3.64, -8.39, 24.14], [3.69, -5.62, 24.26], [4.75, -9.82, 21.83], [4.61, -7.03, 22.02], [2.21, -5.61, 22.12], [2.08, -8.29, 21.73], [1.77, -1.51, 33.17], [2.04, -4.24, 33.28], [4.45, -2.83, 33.23], [-0.75, -5.65, 33.23], [0.35, -4.24, 31.04], [0.31, -1.5, 30.94], [-2.26, -5.61, 30.98], [2.93, -2.86, 30.98], [-1.15, -6.97, 28.71], [4.04, -4.24, 28.71], [1.45, -2.88, 28.71], [-3.75, -5.6, 28.71], [2.56, -4.24, 26.44], [2.56, -1.5, 26.44], [-0.04, -0.14, 26.44], [-0.04, -2.86, 26.44], [1.08, -1.49, 24.18], [1.1, -4.22, 24.22], [3.62, -2.89, 24.17], [-1.49, -5.63, 24.25], [4.73, -4.25, 21.97], [-0.39, -7.04, 22.06], [-2.91, -5.5, 22.08], [2.2, -2.7, 21.72]], "relaxed_positions_A": [[8.85, -6.0, 7.8], [1.1, -4.56, 7.04], [-0.38, -3.7, 8.43], [7.27, -7.12, 8.75], [-0.51, -4.52, 10.44], [-0.03, -0.72, 10.78], [-2.08, -4.03, 12.01], [-1.63, -1.84, 12.01], [-0.0, -0.72, 13.25], [-0.59, -4.55, 13.6], [7.72, -7.27, 15.17], [-1.06, -3.42, 15.49], [-1.0, -1.26, 16.77], [0.43, -4.57, 16.7], [-1.05, -3.44, 17.94], [7.86, -7.28, 18.4], [-0.78, -4.56, 19.76], [0.96, -0.88, 20.3], [-3.62, -6.0, 7.8], [4.21, -4.56, 7.04], [2.73, -3.7, 8.43], [-0.0, -1.65, 8.75], [2.6, -4.52, 10.44], [-2.11, -6.19, 10.78], [1.04, -4.03, 12.01], [1.49, -1.84, 12.01], [-2.08, -6.19, 13.25], [2.52, -4.55, 13.6], [0.44, -1.79, 15.16], [2.07, -3.43, 15.46], [2.1, -1.27, 16.74], [3.55, -4.58, 16.74], [2.05, -3.46, 17.91], [0.58, -1.84, 18.4], [2.3, -4.36, 19.97], [-1.67, -6.41, 20.26], [5.74, -6.0, 7.8], [-2.02, -4.56, 7.04], [-3.5, -3.7, 8.43], [4.16, -7.12, 8.75], [-3.63, -4.52, 10.44], [7.24, -6.19, 10.78], [5.19, -9.5, 12.01], [5.64, -7.31, 12.01], [7.27, -6.19, 13.25], [-3.71, -4.55, 13.6], [4.62, -7.28, 15.16], [6.22, -8.9, 15.52], [6.26, -6.73, 16.79], [-2.73, -4.55, 16.8], [6.17, -8.85, 18.03], [4.56, -7.23, 18.39], [6.35, -9.63, 20.13], [8.47, -6.36, 20.26], [-0.5, -6.0, 7.8], [7.33, -4.56, 7.04], [5.85, -3.7, 8.43], [3.12, -1.65, 8.75], [5.72, -4.52, 10.44], [1.01, -6.19, 10.78], [4.15, -4.03, 12.01], [-0.59, -7.31, 12.01], [1.04, -6.19, 13.25], [5.64, -4.55, 13.6], [-1.63, -7.28, 15.14], [5.19, -3.45, 15.49], [-0.03, -6.77, 16.71], [6.69, -4.56, 16.75], [5.17, -3.47, 17.97], [3.61, -1.91, 18.33], [5.44, -4.68, 19.9], [0.93, -6.02, 20.1], [2.62, -6.0, 7.8], [5.25, -10.03, 7.04], [3.77, -9.17, 8.43], [1.04, -7.12, 8.75], [3.64, -9.99, 10.44], [4.12, -6.19, 10.78], [7.27, -4.03, 12.01], [2.52, -7.31, 12.01], [4.15, -6.19, 13.25], [3.56, -10.02, 13.6], [1.49, -7.29, 15.14], [3.13, -8.92, 15.5], [3.11, -6.75, 16.71], [4.59, -10.01, 16.85], [3.05, -8.86, 17.97], [1.45, -7.25, 18.34], [3.17, -9.67, 20.05], [3.74, -6.03, 20.12], [6.97, -7.05, 33.21], [-3.15, -4.31, 33.31], [-0.74, -2.9, 33.26], [9.65, -5.72, 33.27], [5.55, -9.78, 31.07], [5.51, -7.04, 30.97], [8.14, -5.68, 31.01], [-2.26, -2.93, 31.01], [-1.15, -1.57, 28.75], [-1.15, -4.31, 28.75], [6.65, -8.42, 28.75], [6.65, -5.67, 28.75], [-2.63, -4.31, 26.48], [7.76, -7.04, 26.48], [5.17, -5.68, 26.48], [5.17, -8.4, 26.48], [6.25, -7.05, 24.17], [6.22, -9.77, 24.21], [-1.57, -2.99, 24.19], [8.86, -5.7, 24.21], [-0.32, -4.41, 21.97], [-0.53, -1.66, 21.97], [7.18, -5.63, 22.02], [7.45, -8.28, 21.74], [1.78, -7.05, 33.21], [7.24, -4.31, 33.31], [4.46, -8.37, 33.26], [4.46, -5.72, 33.27], [5.55, -4.31, 31.07], [0.32, -7.04, 30.97], [2.94, -5.68, 31.01], [2.94, -8.4, 31.01], [4.05, -7.04, 28.75], [4.05, -9.78, 28.75], [1.45, -8.42, 28.75], [1.45, -5.67, 28.75], [7.76, -4.31, 26.48], [2.57, -7.04, 26.48], [-0.03, -5.68, 26.48], [5.17, -2.93, 26.48], [1.08, -7.05, 24.24], [6.26, -4.3, 24.24], [3.62, -8.45, 24.17], [3.7, -5.68, 24.29], [4.71, -9.85, 21.82], [4.62, -7.09, 22.03], [2.22, -5.68, 22.12], [2.08, -8.37, 21.76], [1.78, -1.58, 33.21], [2.04, -4.31, 33.31], [4.46, -2.9, 33.26], [-0.74, -5.72, 33.27], [0.36, -4.31, 31.07], [0.32, -1.57, 30.97], [-2.26, -5.68, 31.01], [2.94, -2.93, 31.01], [-1.15, -7.04, 28.75], [4.05, -4.31, 28.75], [1.45, -2.95, 28.75], [-3.75, -5.67, 28.75], [2.57, -4.31, 26.48], [2.57, -1.57, 26.48], [-0.03, -0.21, 26.48], [-0.03, -2.93, 26.48], [1.07, -1.57, 24.17], [1.1, -4.3, 24.24], [3.62, -2.94, 24.18], [-1.48, -5.7, 24.27], [4.74, -4.34, 22.01], [-0.39, -7.11, 22.01], [-2.92, -5.52, 22.11], [2.24, -2.7, 21.69]], "largest_force_eV_per_A": 0.03}, "notes_on_the_results": {"warnings": ["The joined cell has rearranged, moving an atom of Ni in NiS by 1.2 Å, and another search could end elsewhere.", "Alone, the slab of NiS has rearranged, moving an atom of Ni by 1.5 Å. Its bare levels are that slab's, and the work is measured against it."]}, "run_times": ["structure search with the learned potential PET-MAD and D3 (162 atoms): 509 s on 16 vCPUs (AMD EPYC).", "r²SCAN+rVV10 relaxation of a slab in our DFT code, 7 runs (72 to 162 atoms): 50 to 313 s each on 16 vCPUs (AMD EPYC, Intel Xeon).", "r²SCAN+rVV10 single point of a slab in our DFT code, 3 runs (162 atoms): 204 to 315 s each on 60 vCPUs (Intel Xeon).", "r²SCAN+rVV10 single point of a slab in our DFT code, 4 runs (72 to 90 atoms): 38 to 195 s each on 16 vCPUs (AMD EPYC)."]}